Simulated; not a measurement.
{"formula": "Sr2NiCu3Sb4", "space_group": "P-4m2", "property": "optical response and colour of a metal", "method": {"name": "r²SCAN", "program": "dft", "known_error": "In our tests on 21 metals, its reflectance near 633 nm missed the measured one by 4 percentage points in the median, but by 19 to 28 in copper, TiN and AuAl₂, and in an earlier test by 38 in VN."}, "notes": ["The spectrum is that of independent particles, without local fields or spin–orbit coupling. The free electrons' damping isn't calculated, but taken as 0.1 eV. The transitions between bands are smeared by 0.1 eV, and their lifetimes, which would smooth peaks and dips, are left out.", "A reflectance is a flat surface's at normal incidence, and the colour is that of its mirror reflection in daylight. They and ε are means over polarisations. The film is free-standing and has that mean ε, and the sunlight is AM1.5G. The sphere is far smaller than the wavelength, and a value for a range is a mean over photon energy. The dip is the lowest clear local minimum from 390 to 750 nm, and its place is only rough.", "r²SCAN puts the filled d bands of Cu too high, so any transitions from them begin too low, in a true metal by some tenths of an eV.", "The lowest plasmon is taken as the first energy at which ε₁ rises through zero with an ε₂ under 2, or under 5 if that zero is sharp. The strongest peak of energy loss can lie far higher. Over 8 eV ε₁ often grazes zero, so the plasmon can be many eV wide, and another zero could have counted. Its energy hasn't been tested against measurement."], "values": {"unscreened_plasma_energy_of_free_electrons_eV": 4.3, "least_unscreened_plasma_energy_over_polarisations_eV": 2.79, "polarisation_of_plasmon_and_onset": "across c", "lowest_plasmon_eV": 13.6, "interband_onset_eV": null, "reflectance_percent": {"450 nm": 45, "550 nm": 40, "633 nm": 35, "650 nm": 39}, "permittivity_at_633_nm": {"ε1": 3.5, "ε2": 6.0}, "dip_in_reflectance": {"wavelength_nm": 620, "reflectance_percent": 34}, "interband_ε2": {"0.5 eV": 86, "0.75 eV": 44, "1 eV": 16, "1.25 eV": 8.3, "1.5 eV": 7.0, "2 eV": 6.2, "3 eV": 10, "5 eV": 7.7}, "colour_CIELAB": {"L*": 69, "a*": -3, "b*": -6, "C*": 7}, "sunlight_absorbed_by_an_opaque_piece_percent": 44, "daylight_through_a_10_nm_film_percent": 40, "width_of_hyperbolic_range_eV": 0.27, "absorption_of_a_small_sphere_in_water_um2_per_um3": {"400 to 700 nm": 19, "700 to 1350 nm": 8.5}, "mean_interband_ε2_from_800_to_2500_nm": 27}, "structure": {"cell": {"a": 4.562, "c": 10.576}, "sites": [["Sr", "2g", 0, 0.5, 0.2361], ["Ni", "1a", 0, 0, 0], ["Cu", "1b", 0.5, 0.5, 0], ["Cu", "2g", 0, 0.5, 0.6337], ["Sb", "1c", 0.5, 0.5, 0.5], ["Sb", "1d", 0, 0, 0.5], ["Sb", "2g", 0, 0.5, 0.8777]], "relaxed_in": "r²SCAN", "starting_structure": "a calculated one from the Alexandria database"}, "ground_state": {"method": "r²SCAN", "program": "dft", "energy_above_hull_meV_per_atom": 67, "magnetic_order": "none"}, "notes_on_the_results": {"notes": ["The free electrons' plasma energy is 4.30 eV (4.9 across c and 2.8 along c). The plasmon is given for light polarised across c, where the crystal conducts best. That polarisation's ε₁ first rises through zero at 1.98 eV, but with an ε₂ of 6.3 that is too damped to count as a plasmon. The lowest zero that is sharp, or has little loss, is the plasmon at 13.60 eV.", "Up to 8 eV, the mean ε₂ of the transitions between bands has local peaks of 13 at 2.6 eV and 11 at 4.2 eV. For light polarised across c, the ε₂ of the transitions between bands is already over 1 at 0.3 eV, the lowest energy that is looked at, so no onset is given. A clear window, in which it stays under 1 just above the plasmon, is looked for only where the plasmon lies under 5 eV.", "At 633 nm, by axis, ε is −0.63 + 5.9i across c and 12 + 6.0i along c. Depending on the polarisation, it reflects 36% across c and 34% along c, a contrast of 3 points by the unrounded values.", "Between 0.5 and 5 eV, a small sphere of it in water absorbs with its most prominent peak at 1.87 eV, where its cross-section for each volume is 26 μm² per μm³ and ε is −3.2 + 5.5i for the polarisation that absorbs most. By 5 eV that cross-section has risen further, to 69. The sphere's plasmon needs ε₁ near −3.5 and a small ε₂.", "From 1.51 eV to 1.78 eV the crystal is hyperbolic: ε₁ is negative for one polarisation and positive for another, and in both larger in size than ε₂. The loss matters least at 1.58 eV, where ε is −12 + 7.8i across c and 5.4 + 3.6i along c. Its lower end is set by the positive ε₁, and just beyond it ε is 3.9 + 4.0i along c. Its upper end is set by the negative ε₁, and just beyond it ε is −5.5 + 5.6i across c."]}, "run_times": {"this_property": ["r²SCAN single point with independent-particle optics (10 atoms, 256 k-points, 128-point k-mesh for the optics, 158 bands, k·p interpolation between the k-points): 2.6 min on 4 vCPUs (AMD EPYC)."]}}